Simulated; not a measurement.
{"formula": "Y10OsAl3", "space_group": "P6_3/mmc", "property": "orbital make-up of the electronic states", "method": {"name": "r²SCAN, with Löwdin's projections of the states", "program": "our DFT code", "known_error": "In our tests on 61 crystals, our DFT code and VASP agreed within 0.05 eV on a centre and 1 point on a share nine times in ten, but another choice of orbitals often changes a share by 10 to 60% of itself, and typically moves a centre by 0.1 eV, or by 0.3 for an early metal's d and 0.7 for a metal's p."}, "notes": ["Our DFT code projects the states on free atoms' orbitals, made orthogonal by Löwdin's method, and our own script averages over energy, so counts and shares are approximate.", "A shell's centre is the mean energy of the middle 80% of its filled states, over all its element's atoms, and its marks are the means around their 10% and 90% points. Its count includes its share of the bonds, so a formally empty shell has one too.", "Energies are from the Fermi level, and states are counted down to −12 eV, or −17 for Y 4d and Al 3p. A shell may have gaps between its marks, so its centre is a mean and needn't be a level. Weight in a distant band can pull a mark far out, and the centre too.", "Densities of states are of both spins, and are converged to about 5%, except beside narrow peaks and in dips. Those at the Fermi level are averaged over about 0.1 eV, so beside a steep edge they take in its tail.", "The rest of the states lies in shells that aren't named, such as most elements' outer s, or in no orbital, as between the atoms. Most metals' empty p shells aren't projected on, so their neighbours' counts and shares take in part of that weight.", "The d shell of Y is wide enough to take in part of the neighbours' states, so its weight in the filled states and at the Fermi level can be too high.", "These states are calculated without spin–orbit coupling, which would split Os 5d."], "structure": {"cell": {"a": 9.602, "c": 9.666}, "sites": [["Y", "2a", 0, 0, 0], ["Y", "6h", 0.5394, 0.0788, 0.25], ["Y", "12k", 0.208, 0.416, 0.06], ["Os", "2c", "1/3", "2/3", 0.25], ["Al", "6h", 0.8882, 0.7764, 0.25]], "relaxed_in": "r²SCAN", "starting_structure": "a calculated one from the Materials Cloud three-dimensional crystals database, as copied in the data set Massive Atomic Diversity"}, "values": {"filled_shells": {"Y 4d": {"electrons_per_atom": 2.0, "centre_eV": -1.37, "lower_mark_eV": -3.4, "upper_mark_eV": -0.3}, "Os 5d": {"electrons_per_atom": 7.2, "centre_eV": -2.3, "lower_mark_eV": -2.7, "upper_mark_eV": -1.3}, "Al 3p": {"electrons_per_atom": 2.4, "centre_eV": -1.86, "lower_mark_eV": -4.0, "upper_mark_eV": -0.5}}, "states_at_the_fermi_level_per_eV_per_atom": 0.76, "mean_states_per_eV_per_atom_in_ranges_from_the_fermi_level": {"−1.5 to 0 eV": 0.88, "−0.3 to 0 eV": 0.82, "0 to 0.3 eV": 0.88, "0 to 1.5 eV": 1.09}, "shares_at_the_fermi_level_percent": {"Y 4d": 75, "Al 3p": 10, "Os 5d": 1, "the rest": 14}, "states_at_the_fermi_level_per_eV_per_atom_of_its_element": {"Y 4d": 0.8, "Os 5d": 0.16, "Al 3p": 0.35}}, "ground_state": {"method": "r²SCAN", "program": "our DFT code", "energy_above_hull_meV_per_atom": 0, "magnetic_order": "none"}, "notes_on_the_results": {"notes": ["Within 1.5 eV of the Fermi level the density of states, per eV and atom and averaged over about 0.1 eV, is highest (1.65) at +1.40 eV. Within 1.5 eV of the Fermi level it is lowest (0.64) at −1.35 eV."]}, "run_times": {"this_property": ["Our DFT code, r²SCAN single point with density of states (28 atoms, 100 k-points, 448-point k-mesh for the density of states): 57 s on 16 vCPUs (AMD EPYC)."]}}